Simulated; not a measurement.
{"formula": "In2VO5", "space_group": "Pna2_1", "property": "surface energy and band edges", "of": {"face": "(1 0 0)", "termination": "O, with In at 0.32 Å, O at 0.97 Å, O at 1.58 Å and InV at 1.96 Å beneath it as cut"}, "method": {"name": "r²SCAN+U (U = 1 eV on V) on a slab", "program": "dft", "known_error": "Magnets with a gap are untested, and on ten faces of other crystals ionisation energies were on average 0.8 eV too low in r²SCAN and 0.4 eV off in HSE06, and up to 1.7 and 1.1 too low. No slab in those tests had a U."}, "notes": ["The slab was started in the crystal's magnetic order, and no other was tried at the face.", "The band edges are the crystal's own, and leave out the face's states in the gap.", "The moments are sizes, for each element's outermost atoms, however deep those lie. Each is within a sphere whose radius is about 0.4 of its atom's shortest bond, so a change in that bond at the face changes the value by that alone.", "The cut isn't flat, but goes round some atoms.", "The cut breaks 7.8 V–O (2.02 Å) and 3.9 In–O (2.11 Å) bonds per nm², for the two new faces together.", "In the slab's middle, the orbitals that have a U started from the crystal's own filling. Near its faces they went on from a thinner slab's, which had started from that too. The free atoms were slightly shaken. The outer ions' other fillings weren't searched, and one may lie lower.", "The slab is bare and stoichiometric. A learned potential (PET-OMat) chose its cut and starting positions, from which r²SCAN+U relaxed it, with its middle held. A reconstruction may have been missed.", "The remaining notes are on the crystal's structure and ground state.", "r²SCAN+U can choose the wrong magnetic order, or give one to a crystal that really has none.", "A U can give moments to a compound with one d electron that really has none, as it does the metal SrVO₃, and VO₂, whose ions really pair.", "With a U, an order of the d orbitals can distort a crystal far more than it really does."], "caution": "Some of these results are doubtful; see the notes after them.", "structure": {"cell": {"a": 7.264, "b": 14.917, "c": 3.458}, "sites": [["In", "4a", 0.1, 0.0836, 0], ["In", "4a", 0.1711, 0.7398, 0.0025], ["V", "4a", 0.1078, 0.423, 0.9766], ["O", "4a", 0.0621, 0.1758, 0.5017], ["O", "4a", 0.0686, 0.4531, 0.4974], ["O", "4a", 0.1269, 0.6499, 0.4985], ["O", "4a", 0.1554, 0.9944, 0.4991], ["O", "4a", 0.2395, 0.3224, 0.0089]], "relaxed_in": "r²SCAN+U (U = 1 eV on V)", "starting_structure": "a measured one from the Crystallography Open Database", "slab": {"atoms": 96, "thickness_A": 21.8, "surface_cell": {"a": 3.46, "b": 14.92, "gamma": 90.0}}}, "values": {"surface_energy_J_per_m2": 1.2, "ionisation_energy_eV": 5.46, "electron_affinity_eV": 4.68, "gap_at_face_eV": 0.4, "filled_surface_states_above_valence_top_eV": 0.27, "empty_surface_states_below_conduction_bottom_eV": 0.12, "tensile_surface_stress_averaged_over_directions_N_per_m": 1.1, "outer_atoms_move_out_from_slab_middle_A": {"O": 0.03}, "moment_within_spheres_of_topmost_atoms_μB": {"V": 0.76}, "their_moment_within_spheres_in_the_crystal_μB": {"V": 0.75}}, "ground_state": {"method": "r²SCAN+U", "program": "dft", "energy_above_hull_meV_per_atom": 0, "magnetic_order": "ferromagnetic", "kind_of_order_is_decided_in_this_method": false}, "notes_on_the_results": {"notes": ["A calculation of the band edges in HSE06 failed.", "The surface stress isn't converged with thickness: a thinner slab gives 0.5 N/m.", "Another cut of this face gives 1.19 J/m².", "The remaining notes are on the crystal's structure and ground state.", "The crystal's relaxation began in space group Pnma with 32 atoms in the primitive cell, and didn't keep that symmetry.", "The magnetic order is undecided, since the lowest states are too close to rank with confidence.", "The gap depends on the order: in r²SCAN+U and on the same k-points, another state, with opposed spins and no net moment, has a gap that is 0.10 eV wider."]}, "run_times": {"this_property": ["The learned potential PET-OMat, first guess at the structure, which DFT may not use (32 atoms): 8 s on 4 vCPUs (AMD EPYC).", "The learned potential PET-OMat, screening and relaxations of candidate slabs, 4 runs: from 71 s (at most 96 atoms, 1 face) to 9.9 min (at most 200 atoms, 7 faces) on 16 vCPUs (AMD EPYC), summing to 17 min.", "r²SCAN+U relaxation in a fixed cell, 6 runs (spin-polarised): from 12 min (32 atoms, 90 k-points, 8 steps) to 80 min (64 atoms, 14 k-points, cell with vacuum, 19 steps) on 16 vCPUs (AMD EPYC), summing to 3.1 h.", "r²SCAN+U relaxation in a fixed cell, 4 runs (spin-polarised, cell with vacuum): from 25 min (64 atoms, 33 k-points, 4 steps) to 2.9 h (64 atoms, 14 k-points, 11 steps) on 32 vCPUs (AMD EPYC), summing to 4.9 h.", "r²SCAN+U single point, 8 runs (spin-polarised): from 61 s (32 atoms, 90 k-points) to 7.8 min (64 atoms, 10 k-points, cell with vacuum) on 16 vCPUs (AMD EPYC), summing to 31 min.", "r²SCAN+U single point, 4 runs (spin-polarised): from 4.0 min (32 atoms, 640 k-points) to 20 min (64 atoms, 64 k-points, cell with vacuum) on 32 vCPUs (AMD EPYC), summing to 44 min.", "r²SCAN+U single point with band energies, 2 runs (96 atoms, 18 k-points, bands at 29 k-points, spin-polarised, cell with vacuum): 21 to 37 min each on 32 vCPUs (Intel Xeon).", "r²SCAN+U single point with band energies (32 atoms, 24 k-points, bands at 1 k-point, spin-polarised): 80 s on 4 vCPUs (AMD EPYC).", "r²SCAN+U single point with band energies (32 atoms, 72 k-points, bands at 1 k-point, spin-polarised): 55 s on 16 vCPUs (AMD EPYC).", "HSE06 single point with band energies (32 atoms, 24 k-points, bands at 6 k-points, spin-polarised): 11 min on 16 vCPUs (AMD EPYC).", "HSE06 single point, unfinished, 2 runs (64 atoms, 10 k-points, spin-polarised, cell with vacuum): 20 h each on 16 vCPUs (AMD EPYC).", "r²SCAN+U relaxation in a fixed cell, with its SCF unconverged (64 atoms, 14 k-points, spin-polarised, cell with vacuum, 2 steps): 31 min on 16 vCPUs (AMD EPYC).", "Together these used 925 vCPU-hours.", "These runs were for 4 cuts of its faces together."]}}